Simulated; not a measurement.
{"material": "amorphous Si₈₅Sr₁₅ oxide", "nominal_atomic_percent": {"O": 64.91, "Si": 29.82, "Sr": 5.26}, "how_its_cells_were_made": "The learned potential PET-MAD-S 1.6 cooled 6 melts of about 101 atoms (starting temperature 4200 to 4400 K) at 91 to 96 K/ps, with its pressure corrected to DFT's, to 45% of their starting temperature, and then to 300 K in a few ps. VASP, in r²SCAN+rVV10 without spin, then relaxed each glass's atoms and volume at 0 K. Springs kept the hot anions from pairing. So fast a quench leaves more disorder than a real glass has, and the composition may really crystallise or unmix.", "cell": "Number 5 of 6. One cell's values scatter about the glass's.", "atoms_in_the_cell": {"O": 65, "Si": 30, "Sr": 5}, "structure": {"method": "A learned potential's quench, last relaxed in r²SCAN+rVV10 by our DFT code.", "cubic_cell_side_angstrom": 11.391, "positions_angstrom": {"O": [[0.35, 2.56, 5.78], [5.0, 1.83, 6.35], [3.12, 11.28, 2.76], [5.1, 8.67, 2.04], [7.34, 1.64, 7.36], [5.67, 7.65, 8.3], [6.88, 3.48, 5.41], [9.43, 2.44, 8.75], [3.47, 3.16, 8.14], [2.83, 8.08, 0.9], [1.16, 4.75, 6.94], [1.51, 10.94, 4.94], [8.21, 5.59, 4.31], [2.54, 5.5, 8.98], [3.21, 6.16, 4.98], [2.82, 3.04, 5.69], [5.48, 5.74, 3.83], [9.84, 1.14, 6.49], [5.72, 10.36, 5.77], [3.97, 10.65, 0.25], [8.05, 3.28, 3.0], [4.31, 1.19, 9.94], [1.18, 4.62, 4.3], [3.6, 9.58, 6.95], [8.99, 11.2, 8.44], [7.36, 7.81, 2.99], [9.46, 3.43, 5.19], [7.96, 3.21, 0.37], [4.69, 6.2, 1.31], [0.23, 7.96, 1.08], [9.22, 10.4, 10.86], [1.06, 9.92, 7.5], [2.84, 10.53, 9.23], [10.47, 9.1, 8.94], [10.86, 1.71, 0.42], [11.36, 0.14, 9.76], [5.04, 7.92, 10.84], [3.36, 4.58, 2.85], [6.71, 10.37, 3.3], [10.23, 1.15, 3.89], [9.81, 7.04, 2.74], [3.38, 1.71, 0.95], [8.28, 9.97, 5.43], [9.15, 7.9, 0.37], [3.67, 3.72, 10.62], [5.34, 5.6, 6.55], [5.25, 7.86, 5.51], [3.63, 9.38, 4.34], [1.73, 6.67, 2.81], [0.86, 7.25, 8.1], [7.84, 5.55, 1.7], [5.79, 3.92, 1.9], [1.46, 9.26, 2.94], [5.41, 10.12, 9.45], [9.85, 9.7, 2.26], [1.47, 11.29, 0.64], [7.47, 8.62, 9.86], [1.74, 1.89, 10.33], [7.2, 9.61, 0.91], [7.59, 5.9, 8.12], [10.55, 8.41, 6.43], [5.19, 5.1, 9.05], [7.06, 0.96, 4.85], [11.28, 4.89, 9.14], [2.68, 0.81, 7.25]], "Si": [[2.98, 0.15, 1.21], [8.13, 3.96, 4.48], [4.16, 10.95, 10.06], [1.59, 8.01, 1.92], [1.04, 5.65, 8.34], [10.13, 8.25, 1.67], [3.31, 2.17, 10.79], [0.09, 8.62, 7.68], [8.3, 6.49, 2.94], [10.07, 10.58, 9.49], [2.52, 10.58, 7.62], [3.52, 2.16, 6.85], [7.02, 10.72, 4.86], [6.62, 9.09, 2.34], [7.41, 3.95, 1.63], [6.55, 2.0, 5.99], [0.6, 0.91, 11.11], [4.4, 7.74, 0.92], [4.82, 6.32, 5.21], [4.85, 5.09, 2.46], [6.01, 6.03, 7.99], [4.52, 9.3, 5.65], [1.38, 3.79, 5.65], [8.27, 9.12, 11.2], [2.39, 10.29, 3.83], [3.73, 4.42, 9.15], [10.3, 2.03, 5.19], [2.37, 5.53, 3.71], [5.84, 8.57, 9.62], [8.86, 1.31, 7.79]], "Sr": [[0.36, 2.54, 8.37], [8.29, 8.31, 7.17], [9.12, 0.96, 1.76], [8.9, 4.49, 9.84], [10.64, 10.12, 4.59]]}}, "density": {"method": "The volume that VASP's r²SCAN+rVV10 gave after the learned potential's quench.", "known_error": "It was 4% from the measured density (root mean square) in 45 oxide glasses and dense films.", "g_per_cm3": 2.61}, "thermal_conductivity": {"method": "Calculated by the harmonic theory of Allen and Feldman, in r²SCAN+rVV10 without spin, by our plane-wave PAW DFT code. That relaxed the cell's atoms again at its volume, to 0.003 eV/Å, and found its force constants by perturbation theory, at 500 eV and Γ. They were interpolated to 4×4×4 wavevectors, with the long-ranged forces of the Born charges. A mode's diffusivity sums its couplings to the others by the heat flux, and we gave that sum's delta function a Gaussian's standard deviation of 1.4 meV, which is four spacings of the lower half of the modes. The modes have Bose–Einstein statistics, and the structure is frozen at every temperature. Anharmonicity, the long free paths of sound waves, any electrons' heat and a film's interfaces are left out.", "known_error": "It usually reads low, and it failed its check on films. For about 55 bulk oxide glasses at room temperature, it gave a median 0.8 of the measured value, and 0.65 to 1.1 for eight in ten. About a quarter of those were measured as diffusivities, which we multiplied by our own heat capacities. For 19 oxide and nitride films the median was 0.8 too, but that range was 0.5 to 1.6, and it predicted the changes between one laboratory's films no better than assuming none. In–Zn and In–Ga–Zn oxides read 0.45 to 0.75, and no oxide of Hf or Zr could be checked. Other temperatures are nearly unchecked, and the cold values can be much lower still, as Si₃N₄'s was at 100 K.", "at_300_k_w_per_m_k": 0.735, "along_x_y_and_z_at_300_k_w_per_m_k": [0.767, 0.759, 0.679], "by_temperature_w_per_m_k": {"100 K": 0.372, "150 K": 0.511, "200 K": 0.608, "250 K": 0.68, "300 K": 0.735, "400 K": 0.812, "500 K": 0.861, "600 K": 0.893}}, "dielectric_response": {"method": "Perturbation theory in r²SCAN+rVV10 by our DFT code, on a shifted 2×2×2 mesh, with the ions' part from the harmonic modes at Γ. One soft mode can dominate that part in a cell.", "known_error": "These weren't themselves checked against measurements. In 356 oxide cells both constants were a median 2% above those of a method in VASP, whose static constant erred by about 25% against measured oxides. That one was 1.6 to 1.8 times too high for five of nine films with much La or Zr, and only 0.4 to 0.6 of the four highest measured constants, those of Nb₂O₅, SrTa₂O₆, LaLuO₃ and a bismuth borate.", "electronic_dielectric_constant": 2.29, "static_dielectric_constant": 5.21, "mean_born_charges_e": {"O": -1.64, "Si": 3.15, "Sr": 2.37}}, "run_times": ["r²SCAN+rVV10 relaxation, perturbation theory with a field and Allen–Feldman sums in our DFT code (100 atoms): 472 s on 16 vCPUs (AMD EPYC)."]}